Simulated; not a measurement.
{"formula": "Cs3NaV2Cl9", "space_group": "C2/m", "property": "relaxed structure and formation energy", "method": {"name": "r²SCAN+U+rVV10 (U = 1 eV on V)", "program": "dft", "known_error": "On oxides and halides with a U in our tests, it missed measured formation enthalpies by 0.03 eV per atom and volumes by 2% on average. Its competing phases and elements may have used any of our builds. Put on one zero, their energies agreed within 0.13 meV per atom in nine of ten, but about one magnetic run in fifty ended in another state."}, "notes": ["A learned potential took the relaxation's first steps, and DFT finished it. No distortion of lower symmetry was looked for, except any that an order of spins or orbitals brings, so the crystal may be unstable against one.", "The hull is built from a list of measured and predicted phases of these elements, in the same method. Most of those were relaxed by a learned potential and then loosely by DFT, which in a few left the potential's cell as it was.", "The energies of the metals with a U, and of O₂, F₂ and Cl₂, each have a shift that is fitted to measured formation enthalpies.", "A label such as Cs1 counts that element's sites, in the structure's order.", "The formation energy is relative to bcc Cs, bcc Na, V's fitted energy and Cl₂'s fitted energy.", "Our list of phases has no other structure of this formula, so none was compared.", "Its gap is called direct or indirect in the zone of the magnetic cell, which is twice as large as the crystal's primitive cell and folds its bands.", "In our tests on five chlorides and bromides, the gap in r²SCAN with a U was up to 1.5 eV too narrow.", "r²SCAN+U+rVV10 can choose the wrong magnetic order, or give one to a crystal that really has none.", "With a U, an order of the d orbitals can distort a crystal far more than it really does."], "caution": "Some of these results are doubtful; see the notes after them.", "structure": {"cell": {"a": 12.377, "b": 7.21, "c": 8.852, "beta": 90.42}, "sites": [["Cs", "2a", 0, 0, 0], ["Cs", "4i", 0.3322, 0, 0.3408], ["Na", "2c", 0, 0, 0.5], ["V", "4i", 0.3353, 0, 0.8373], ["Cl", "2b", 0, 0.5, 0], ["Cl", "4e", 0.25, 0.25, 0], ["Cl", "4i", 0.176, 0, 0.6847], ["Cl", "8j", 0.0866, 0.2625, 0.3172]], "relaxed_in": "r²SCAN+U+rVV10 (U = 1 eV on V)", "before_relaxation": {"source": "a calculated one from the Alexandria database", "space_group": "P-3m1", "cell": {"a": 7.305, "c": 9.024}, "sites": [["Cs", "1a", 0, 0, 0], ["Cs", "2d", "1/3", "2/3", 0.3392], ["Na", "1b", 0, 0, 0.5], ["V", "2d", "1/3", "2/3", 0.8393], ["Cl", "3e", 0.5, 0, 0], ["Cl", "6i", 0.1778, 0.8222, 0.6873]]}}, "values": {"formation_energy_eV_per_atom": -1.976, "energy_above_hull_meV_per_atom": 33, "band_gap_eV": 0.17, "gap_is_direct": true, "least_direct_gap_eV": 0.17, "density_g_per_cm3": 3.54, "volume_Å3_per_atom": 26.33, "magnetic_order": "antiferromagnetic", "kind_of_order_is_decided_in_this_method": true, "net_moment_μB_per_formula_unit": 0.0, "dimensions_of_bonding": 3, "is_polar": false, "nearest_neighbours_Å": {"V–Cl": 2.38, "Na–Cl": 2.71, "Cs–Cl": 3.55}, "neighbours": {"Cs1": "12 Cl (6 at 3.55, 4 at 3.58 and 2 at 3.61 Å) [CsCl₁₂ cuboctahedron]", "Cs2": "12 Cl at 3.59 to 3.68 Å [CsCl₁₂ cuboctahedron]", "Na": "6 Cl (2 at 2.71 and 4 at 2.72 Å) [NaCl₆ octahedron]", "V": "6 Cl at 2.38 to 2.54 Å [VCl₆ octahedron]", "Cl1 and Cl2": "2 V at 2.49 to 2.54 Å (180° apart) and 4 Cs at 3.58 to 3.68 Å", "Cl3 and Cl4": "1 V at 2.38 to 2.40 Å, 1 Na at 2.71 to 2.72 Å and 4 Cs at 3.55 to 3.62 Å"}, "lowest_mixture_of_other_formulas": [{"formula": "Cs2NaVCl6", "space_group": "Fm-3m", "share_of_atoms": 0.667, "formation_energy_eV_per_atom": -2.023}, {"formula": "CsVCl3", "space_group": "P6_3/mmc", "share_of_atoms": 0.333, "formation_energy_eV_per_atom": -1.98, "structure_is_from": "the Materials Project"}], "energy_above_that_mixture_meV_per_atom": 33}, "notes_on_the_results": {"notes": ["The crystal's relaxation began in space group P-3m1 with 15 atoms in the primitive cell, and didn't keep that symmetry.", "Through its 6 Cl, Na shares corners with 6 V. Through its 6 Cl, V shares corners with 3 Na and 3 V (V–Cl–V 180°). That count leaves out Cs.", "Occupations of the d shells' natural orbitals, out of 1 for each spin, with U = 1 eV on V: V, majority 0.99 × 2, 0.58, 0.21, 0.20 and minority 0.17, 0.16, 0.06, 0.05 × 2.", "The electrons with a U may settle in several states, and this is the lowest that a search found in this cell. The orbitals with a U have less symmetry than the starting structure, and the atoms were free to follow."]}, "run_times": {"relaxation_and_ground_state": ["The learned potential PET-OMat, first guess at the structure, which DFT may not use (15 atoms): 11 s on 4 vCPUs (AMD EPYC).", "r²SCAN+U+rVV10 single point, 3 runs (15 atoms): from 18 s to 20 s (both of those: 36 k-points, spin-polarised) on 4 vCPUs (Intel Xeon), summing to 56 s.", "r²SCAN+U+rVV10 single point, 19 runs (spin-polarised): from 6 s (15 atoms, 4×4×4 k-mesh, light settings) to 2.4 min (30 atoms, 72 k-points, light settings) on 16 vCPUs, summing to 12 min.", "r²SCAN+U+rVV10 search for the lowest filling of the orbitals, 2 runs (spin-polarised, light settings): 87 s (30 atoms, 4 k-points) and 16 min (15 atoms, 9 k-points) on 4 vCPUs (Intel Xeon).", "r²SCAN+U+rVV10 relaxation, 4 runs (spin-polarised): from 21 s (15 atoms, 5×5×5 k-mesh, 5 steps) to 64 s (30 atoms, 60 k-points, 5 steps) on 16 vCPUs, summing to 2.5 min.", "r²SCAN+U+rVV10 single point with band energies, 3 runs (30 atoms, 144 k-points, spin-polarised): from 58 s (bands at 20 k-points) to 77 s (bands at 24 k-points) on 16 vCPUs (Intel Xeon), summing to 3.5 min.", "Together these used 5.9 vCPU-hours."]}}